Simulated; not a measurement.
{"formula": "YbCd2Sb2", "space_group": "P-3m1", "property": "plasma frequency and Fermi velocity", "method": {"name": "r²SCAN+rVV10", "program": "The DFT code and BoltzTraP2 26.3.1", "known_error": "In our tests on 28 metals, its plasma frequencies missed the measured ones by 13% in the median and were mostly too high, most of all in the magnets Fe and FeSn, at 1.7 and 2.6 times the measured."}, "notes": ["BoltzTraP2 interpolated the bands from 1106 irreducible k-points. The sums over the Fermi surface are at 300 K, without spin–orbit coupling. The plasma frequency is Drude's, unscreened. All electrons are taken to have one mean free path λ, which isn't calculated. Correlations that make electrons heavier are left out.", "r²SCAN+rVV10 puts ytterbium's filled 4f states too high, so the real crystal may be a semiconductor, with no Fermi surface.", "The remaining notes are on the crystal's structure and ground state.", "r²SCAN binds trivalent Yb too weakly, by about 0.6 eV for each Yb atom beyond its usual error, and divalent YbCl₂ by 0.4, in our tests against measurement."], "caution": "Some of these results are doubtful; see the notes after them.", "values": {"plasma_frequency_eV": 1.24, "rms_fermi_velocity_1e5_m_per_s": 3.27, "resistivity_times_mean_free_path_1e-16_ohm_m2": 122, "lowest_plasma_frequency_eV": 0.86, "highest_plasma_frequency_eV": 1.39, "resistivity_times_mean_free_path_along_best_axis_1e-16_ohm_m2": 106, "resistivity_times_mean_free_path_along_worst_axis_1e-16_ohm_m2": 176}, "structure": {"cell": {"a": 4.652, "c": 7.428}, "sites": [["Yb", "1a", 0, 0, 0], ["Cd", "2d", "1/3", "2/3", 0.3684], ["Sb", "2d", "1/3", "2/3", 0.7681]], "relaxed_in": "r²SCAN+rVV10", "starting_structure": "a calculated one from the Materials Project"}, "ground_state": {"method": "r²SCAN+rVV10", "program": "dft", "energy_above_hull_meV_per_atom": 0, "magnetic_order": "none"}, "notes_on_the_results": {"notes": ["The plasma frequency is 1.39 eV in the ab plane and 0.86 along c, with a root mean square of 1.24. On their own k-mesh, these sums have 0.15 states per eV and atom at the Fermi level.", "The resistivity times λ is 106 × 10⁻¹⁶ Ω m² in the ab plane and 176 along c, with a harmonic mean of 122.", "In this method it has few carriers, whose number rests on a slight overlap of the bands, so these figures are only rough.", "The remaining notes are on the crystal's structure and ground state.", "r²SCAN puts ytterbium's filled 4f states too high, which often closes a gap. In that functional the crystal's electrons nearly fill whole bands, so the real one may well be a semiconductor.", "Spin–orbit coupling takes the ground state's density of states at the Fermi level from 0.17 to 1.43 per eV per atom. So large a change may come from a sharp peak, and is then unreliable."]}, "run_times": {"this_property": ["r²SCAN+rVV10 single point with band energies (5 atoms, 450 k-points, bands at 80 k-points): 23 s on 4 vCPUs (AMD EPYC).", "r²SCAN+rVV10 single point with band energies, 6 runs (5 atoms, 450 k-points): from 12 s (bands at 173 k-points) to 36 s (bands at 1,106 k-points) on 16 vCPUs (AMD EPYC), summing to 1.9 min.", "BoltzTraP2, band interpolation and Boltzmann transport, 4 runs (5 atoms, 8 bands): from 11 s (506 irreducible k-points) to 19 s (1,106 irreducible k-points) on 4 vCPUs (AMD EPYC), summing to 62 s.", "Together these used 36 vCPU-minutes."]}}